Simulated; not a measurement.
{"formula": "SrMnPoO6", "space_group": "P312", "property": "electric field gradients and quadrupole couplings", "method": {"name": "r²SCAN", "program": "dft", "known_error": "In our tests on 74 crystals, none a known magnet or with a U, 83 quadrupole couplings lay typically 10% from the measured ones, but small ones can be far off, and in four salts with nearly degenerate d orbitals Fe's Mössbauer splittings were mostly 1.6 to 3 times too large."}, "notes": ["The gradients are for atoms at rest. Vzz is the tensor's principal value of largest size. A coupling is the size of eQVzz/h, for the isotope's tabulated quadrupole moment Q (Stone, IAEA, INDC(NDS)-0833, 2021).", "Spin–orbit coupling is left out, which can move the gradients at and beside Po. In our tests it moved some heavy elements' by next to nothing, and Bi's in Bi₂Se₃ by over half.", "We haven't compared a gradient at Po with measurement, so the known error doesn't cover it.", "The gradients are those of the magnetic state, whose order, uneven filling of the orbitals or slight distortion can give a site a gradient or an asymmetry that the structure's symmetry forbids. Where it makes a site's atoms differ, the largest is given. An NQR line leaves out the hyperfine field of that order, which would split it.", "The remaining notes are on the crystal's structure and ground state.", "Nearly all the compounds of Po from which the hull is built are copies of like elements' compounds, so a missing competing phase is likelier than usual.", "r²SCAN can choose the wrong magnetic order, or give one to a crystal that really has none."], "caution": "Some of these results are doubtful; see the notes after them.", "structure": {"cell": {"a": 5.222, "c": 5.413}, "sites": [["Sr", "1a", 0, 0, 0], ["Mn", "1d", "1/3", "2/3", 0.5], ["Po", "1f", "2/3", "1/3", 0.5], ["O", "6l", 0.0213, 0.3877, 0.7038]], "relaxed_in": "r²SCAN", "starting_structure": "a guess, made by putting other elements into another crystal's structure, with its cell estimated from like compounds, by learned potentials and a fit to DFT's volumes"}, "values": {"sites": {"Sr": {"Vzz_1e21_V_per_m2": -4.68, "asymmetry": 0.0, "isotope": "87Sr", "quadrupole_coupling_size_MHz": 34.5, "highest_NQR_line_MHz": 5.75}, "Mn": {"Vzz_1e21_V_per_m2": 0.34, "asymmetry": 0.2, "Vzz_axis": "along c", "isotope": "55Mn", "quadrupole_coupling_size_MHz": 2.73, "highest_NQR_line_MHz": 0.814}, "Po": {"Vzz_1e21_V_per_m2": 10.9, "asymmetry": 0.04}, "O": {"Vzz_1e21_V_per_m2": 9.76, "asymmetry": 0.9, "isotope": "17O", "quadrupole_coupling_size_MHz": 6.04, "highest_NQR_line_MHz": 1.62}}}, "ground_state": {"method": "r²SCAN", "program": "dft", "energy_above_hull_meV_per_atom": 35, "magnetic_order": "antiferromagnetic"}, "notes_on_the_results": {"notes": ["By Löwdin's projections, Mn's d orbitals hold 5.00 electrons, and dxy + dx²−y² − (dxz + dyz)/2 − dz² is +0.04, with z along the axis of Vzz. These counts move charge from anions to cations, so they compare only between sites with like neighbours, and to about 0.03 electron. A positive imbalance makes Vzz more positive, but uneven p orbitals, which aren't counted, often outweigh it.", "Where the asymmetry is near 1, Vzz's sign and axis say little.", "The remaining notes are on the crystal's structure and ground state.", "A non-collinear magnetic order, of which none was calculated, is likely to be lower.", "Without a U, the gap in r²SCAN of a compound with moments on an open d shell can be several times too narrow."]}, "run_times": {"this_property": ["r²SCAN single point with electric field gradients (18 atoms, 192 k-points, spin-polarised): 82 s on 16 vCPUs (Intel Xeon).", "r²SCAN single point (18 atoms, 192 k-points, spin-polarised): 2.0 min on 16 vCPUs (Intel Xeon).", "Together these used 53 vCPU-minutes."]}}